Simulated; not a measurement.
{"formula": "NpBr2F", "space_group": "R3m", "property": "band gap", "method": {"name": "HSE06, without phonons or spin–orbit coupling", "program": "dft", "known_error": "We have no test on such magnets, and in our tests on four magnetic dioxides of actinides HSE06 missed the measured gap by 0.3 eV on average."}, "notes": ["The least direct gap is taken within one spin.", "Spin–orbit coupling, which is left out, splits a partly filled f shell, and may change this gap markedly.", "Coordinates of k are in the reciprocal axes of the conventional cell.", "The remaining notes are on the crystal's structure and ground state.", "A partly filled 5f shell has several states in r²SCAN, and a calculation can end in one that is up to 0.1 eV per atom above the lowest, with another gap and another ranking of the magnetic orders.", "The ground state's moments on neptunium are the spins alone, without the orbital moments that spin–orbit coupling brings. The real moments on neptunium, and their order, may be quite different, or they may vanish.", "r²SCAN puts the filled 5f levels of neptunium too high and the empty ones too low, so the real gap may be much wider than r²SCAN's, as it was by 1.5 to 2 eV in our tests of three dioxides.", "r²SCAN+rVV10 can choose the wrong magnetic order, or give one to a crystal that really has none."], "caution": "The crystal's structure or ground state is in some doubt; see the notes after the results.", "values": {"band_gap_eV": 3.27, "gap_type": "indirect", "valence_top_at": "Γ", "conduction_bottom_at": "zone-boundary point k = (0, 0, 1.5)", "least_direct_gap_eV": 3.37, "least_direct_gap_at": "zone-boundary point k = (0, 0, 1.5)", "band_gap_with_spin_orbit_eV": null}, "structure": {"cell": {"a": 4.145, "c": 20.914}, "sites": [["Np", "3a", 0, 0, 0], ["Br", "3a", 0, 0, 0.2407], ["Br", "3a", 0, 0, 0.4269], ["F", "3a", 0, 0, 0.6682]], "relaxed_in": "r²SCAN+rVV10", "starting_structure": "a calculated one from the Alexandria database"}, "ground_state": {"method": "r²SCAN+rVV10", "program": "dft", "energy_above_hull_meV_per_atom": 0, "band_gap_eV": 1.84, "band_gap_with_spin_orbit_eV": 1.66, "magnetic_order": "ferromagnetic", "kind_of_order_is_decided_in_this_method": false}, "notes_on_the_results": {"notes": ["Both edges belong to the majority spin.", "HSE06 with spin–orbit coupling isn't set up here for magnets. The change that the coupling makes in r²SCAN+rVV10 would leave a gap of 3.09 eV, but what it does to this partly filled shell there needn't hold in HSE06.", "The remaining notes are on the crystal's structure and ground state.", "The magnetic order is undecided, since the lowest states are too close to rank with confidence."]}, "run_times": {"this_property": ["HSE06 single point with band energies, 2 runs (4 atoms, 64 k-points, bands at 5 k-points, spin-polarised): 75 to 83 s each on 16 vCPUs (Intel Xeon).", "PBEsol+U single point, 2 runs (4 atoms, 36 k-points, spin-polarised): 7 to 11 s each on 4 vCPUs (Intel Xeon).", "PBEsol+U search for the lowest filling of the orbitals (4 atoms, 36 k-points, spin-polarised, light settings): 15 s on 4 vCPUs (Intel Xeon).", "Together these used 44 vCPU-minutes."]}}